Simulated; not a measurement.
{"formula": "GaMo4Se8", "space_group": "F-43m", "property": "electric field gradients and quadrupole couplings", "method": {"name": "r²SCAN", "program": "dft", "known_error": "In our tests on 74 crystals, none a known magnet or with a U, 83 quadrupole couplings lay typically 10% from the measured ones, but small ones can be far off, and in four salts with nearly degenerate d orbitals Fe's Mössbauer splittings were mostly 1.6 to 3 times too large."}, "notes": ["The gradients are for atoms at rest. Vzz is the tensor's principal value of largest size. A coupling is the size of eQVzz/h, for the isotope's tabulated quadrupole moment Q (Stone, IAEA, INDC(NDS)-0833, 2021). A site's number counts its element's sites in the structure's order.", "The remaining notes are on the crystal's structure and ground state.", "r²SCAN can choose the wrong magnetic order, or give one to a crystal that really has none."], "caution": "The crystal's structure or ground state is in some doubt; see the notes after the results.", "values": {"sites": {"Ga": {"Vzz_1e21_V_per_m2": 0.48, "asymmetry": 0.39, "isotope": "69Ga", "quadrupole_coupling_size_MHz": 1.98, "highest_NQR_line_MHz": 1.01}, "Mo": {"Vzz_1e21_V_per_m2": -2.54, "asymmetry": 0.59, "Vzz_axis": "along ⟨110⟩", "isotope": "95Mo", "quadrupole_coupling_size_MHz": 1.35, "highest_NQR_line_MHz": 0.383}, "Se1": {"Vzz_1e21_V_per_m2": 12.2, "asymmetry": 0.02}, "Se2": {"Vzz_1e21_V_per_m2": -8.45, "asymmetry": 0.3}}}, "structure": {"cell": {"a": 10.252}, "sites": [["Ga", "4a", 0, 0, 0], ["Mo", "16e", 0.4007, 0.4007, 0.4007], ["Se", "16e", 0.1361, 0.1361, 0.1361], ["Se", "16e", 0.6352, 0.6352, 0.6352]], "relaxed_in": "r²SCAN", "starting_structure": "a measured one from the Crystallography Open Database"}, "ground_state": {"method": "r²SCAN", "program": "dft", "energy_above_hull_meV_per_atom": 15, "magnetic_order": "ferromagnetic", "kind_of_order_is_decided_in_this_method": false}, "notes_on_the_results": {"notes": ["By Löwdin's projections, Mo's d orbitals hold 5.19 electrons, and dxy + dx²−y² − (dxz + dyz)/2 − dz² is −0.09, with z along the axis of Vzz. These counts move charge from anions to cations, so they compare only between sites with like neighbours, and to about 0.03 electron. A positive imbalance makes Vzz more positive, but uneven p orbitals, which aren't counted, often outweigh it.", "The gradients are those of the magnetic state, whose order, uneven filling of the orbitals or slight distortion can give a site a gradient or an asymmetry that the structure's symmetry forbids. Where it makes a site's atoms differ, the largest is given. Vzz runs from −2.54 to −2.26 at Mo and from −8.45 to −7.77 at Se2. An NQR line leaves out the hyperfine field of that order, which would split it.", "The remaining notes are on the crystal's structure and ground state.", "The magnetic order is undecided, since the lowest states are too close to rank with confidence.", "A distortion to a lower symmetry strains the crystal by up to 0.9% and shifts atoms by up to 0.05 Å, which is averaged out in the structure that is given.", "In r²SCAN, a gap as narrow as this crystal's is often half the real one, or less."]}, "run_times": {"this_property": ["r²SCAN single point with electric field gradients (13 atoms, 144 k-points, spin-polarised): 34 s on 16 vCPUs (AMD EPYC).", "r²SCAN single point (13 atoms, 144 k-points, spin-polarised): 39 s on 16 vCPUs (AMD EPYC).", "Together these used 19 vCPU-minutes."]}}